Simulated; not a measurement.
{"formula": "Ca2NiSn2", "space_group": "Pmmn", "property": "Bader charges", "method": {"name": "r²SCAN, with Bader's analysis of the density", "program": "our DFT code", "known_error": "In our tests on over 100 crystals, our DFT code's and VASP's mean charges of an element differed by 0.01 e in the median, and by about 0.3 e at most, in perchlorates, where our DFT code's match a calculation with all the electrons."}, "notes": ["Sites are numbered by element in the order of the structure's list, and are given only where an element's atoms differ by 0.05 e or more.", "A Bader charge is not an oxidation state: in a salt it's usually smaller, and in an alloy it also counts how the atoms share the space.", "Our own script averages the atoms' charges, and gives any maximum of the density on a bond between two like atoms of a non-metal or metalloid to those atoms.", "Electrons between the atoms, as in an electride, count as an atom's unless the density has a maximum there.", "The values leave out spin–orbit coupling."], "values": {"mean_charges_e": {"Ca": 1.36, "Ni": -0.73, "Sn": -0.99}, "charges_of_unlike_sites_e": {"Sn1": -1.93, "Sn2": -0.9, "Sn3": -0.57}, "mean_basin_volumes_Å3": {"Ca": 15.4, "Ni": 20.8, "Sn": 36.1}}, "structure": {"origin_choice": 2, "cell": {"a": 4.584, "b": 9.829, "c": 10.988}, "sites": [["Ca", "2a", 0.25, 0.25, 0.0503], ["Ca", "2a", 0.25, 0.25, 0.718], ["Ca", "4e", 0.25, 0.0602, 0.3643], ["Ni", "4e", 0.25, 0.5185, 0.8685], ["Sn", "2b", 0.25, 0.75, 0.4913], ["Sn", "2b", 0.25, 0.75, 0.7584], ["Sn", "4e", 0.25, 0.5876, 0.1029]], "relaxed_in": "r²SCAN", "starting_structure": "a calculated one from the Materials Cloud three-dimensional crystals database, as copied in the data set Massive Atomic Diversity"}, "ground_state": {"method": "r²SCAN", "program": "our DFT code", "energy_above_hull_meV_per_atom": 0, "magnetic_order": "none"}, "run_times": {"this_property": ["Our DFT code, r²SCAN single point with Bader charges (20 atoms, 192 k-points): 30 s on 16 vCPUs (AMD EPYC)."]}}